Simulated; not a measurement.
{"material": "amorphous In₂O₃", "defect": "interstitial F", "method": "These results are calculated by density functional theory, in the hybrid HSE06 unless a key names another functional. The film is modelled by 6 periodic cells, with no surface, which were chosen from 8 for a low energy and a wide gap. First the learned potential PET-MAD-S 1.6 quenched them from the melt at about 60 K/ps, with springs to keep hot anions from pairing. r²SCAN then aged each by keeping whichever of over 100 local disturbances lowered it, and r²SCAN+rVV10 relaxed it to zero stress. Plain r²SCAN then relaxed its atoms once more. Each site is a random hollow of a cell. The film only relaxes about the defect, and isn't melted or annealed with it, so an impurity that was there during growth may be bonded otherwise. The search can move the defect by a bond or more, and to another place at each charge. Our plane-wave PAW DFT code relaxed each charge at fixed volume and spin, first in r²SCAN (500 eV) from distorted starts and from the neighbouring charges' structures, and then in HSE06 (450 eV) from the best of those, at the k-point (¼, ¼, ¼), with Γ too for the band edges. Spin–orbit coupling and zero-point motion are left out. Charged cells have Kumagai and Oba's correction, and vertical levels that of Gake et al., both in our own code, with the film's dielectric constants from perturbation theory in r²SCAN, at Γ in one to three of its cells.", "known_error": "In our tests, mostly on vacancies, H and main-group guests in oxides and nitrides, a site's thermodynamic level in HSE06 moved by 0.05 eV in VASP at the same structures (root mean square), by 0.2 in a cell four times as large, and by 0.2 with 60% more starts, which moved a mean of six sites by 0.1. Most hardly moved, and a few by 1 eV or more. Those starts moved HSE06's vertical levels by 0.4 eV, and formation energies in both HSE06 and r²SCAN by 0.2, apart from two sites in Si₃N₄. Where we compared them, HSE06's gaps of such cells lay from about 1.5 eV under measured ones (SiO₂ and AlN) to about 1 over (Nb₂O₅), so whether a level near an edge is in a real film's gap isn't settled.", "check_against_measurements": "In HSE06, eleven vertical levels in amorphous oxides were 0.9 eV from measured absorption, photoemission and detrapping energies (root mean square), which misses our bar of 0.6, though an absorption also has the attraction that these leave out. The error in a change was 1.2 eV, against 2.1 for predicting none. HSE06's thermodynamic levels in two silicate glasses failed against redox potentials in melts: under 80% of pairs were in order, and changes were worse than predicting none. A melt compensates each charge and these cells don't, and the errors follow the defect's charge, by about 1 eV for each unit.", "definitions": "A level is the Fermi level at which two relaxed charges are equal in energy, whatever barrier lies between them. A vertical level keeps the atoms of its first charge, and has no attraction between electron and hole. Each method's edges are its own highest filled and lowest empty levels of the same cell with nothing added. They can be tail states, and they and the film's own traps can lie on the miscoordinated atoms that a fast quench leaves. U is the level at which a charge gains an electron less that at which it loses one. It is given only at sites where every carrier is on or beside the defect, so its mean needn't be the difference of the mean levels. A carrier counts as spread if under about half of it lies in a sphere of 15 atoms' volume. So small a cell can't hold a shallow, hydrogen-like state. A state with no unpaired electron is spin-restricted. Each method has its own state of each charge, which is the lowest that it found, except that one with a spread carrier has to be 0.7 eV lower to count, and one with a carrier trapped elsewhere 0.5 eV. Charges that weren't tried can be lower, as the film itself can trap further carriers. A bond is any contact within 0.45 Å of the covalent radii's sum that no third atom bridges at over 80°. Formation energies have the Fermi level at the method's own valence edge, and exchange atoms with F₂ molecules. They leave out what the glass itself gained, where undoing the defect shows a gain. An atom's spin or share is that in its Voronoi cell.", "charges_tried": ["0", "−1"], "site": "2 of 6", "place_angstrom": [1.44, 4.08, 3.85], "the_host_cells_atoms_by_number_of_bonds_in_r2scan": {"In": {"5": 19, "6": 22, "7": 1}, "O": {"3": 18, "4": 45}}, "structure_before_relaxing_made_from_the_r2scan_host": {"lattice_angstrom": [[11.011, 0.068, -0.165], [0.068, 11.144, -0.133], [-0.165, -0.133, 11.095]], "positions_angstrom": {"In1": [7.03, -0.02, 6.07], "In2": [4.35, 1.04, 2.38], "In3": [1.5, 3.74, 6.11], "In4": [4.07, 0.59, 5.66], "In5": [9.76, 1.9, 5.85], "In6": [2.06, 3.99, 1.46], "In7": [8.96, 6.76, 9.19], "In8": [4.43, 3.68, 4.16], "In9": [1.28, 1.37, 3.25], "In10": [10.32, 9.56, 10.02], "In11": [4.22, 0.92, 9.65], "In12": [7.34, 2.62, 3.41], "In13": [8.69, 1.76, 9.04], "In14": [-0.02, 4.13, 9.11], "In15": [7.25, 8.34, 1.1], "In16": [4.7, 8.83, 3.57], "In17": [3.18, 4.11, 9.5], "In18": [10.09, 4.4, 3.82], "In19": [7.63, 0.73, 0.72], "In20": [4.25, 5.98, 6.35], "In21": [1.49, 9.85, 4.96], "In22": [9.9, 9.94, 6.85], "In23": [6.92, 6.03, 3.45], "In24": [5.56, 6.45, 9.33], "In25": [1.92, 6.56, 4.07], "In26": [0.68, 6.75, 7.15], "In27": [6.13, 3.58, 0.26], "In28": [6.62, 7.95, 6.31], "In29": [1.81, 6.92, 10.54], "In30": [9.26, 10.92, 3.19], "In31": [5.74, 3.12, 7.5], "In32": [9.79, 3.22, 0.81], "In33": [9.64, 7.81, 4.27], "In34": [10.13, 6.5, 1.19], "In35": [7.06, 9.64, 9.37], "In36": [8.12, 4.97, 6.66], "In37": [1.24, 9.05, 1.87], "In38": [1.43, 0.95, 7.62], "In39": [1.14, 0.89, 10.77], "In40": [4.53, 5.98, 1.22], "In41": [3.15, 8.77, 7.74], "In42": [4.33, 9.76, 0.11], "O43": [5.11, 10.19, 2.05], "O44": [9.52, 5.24, 10.54], "O45": [8.65, 11.01, 9.92], "O46": [2.85, 0.16, 3.95], "O47": [2.54, 7.28, 6.13], "O48": [4.61, 4.86, 8.09], "O49": [2.59, 8.57, 3.64], "O50": [8.52, 7.2, 2.42], "O51": [8.08, 10.14, 1.71], "O52": [0.18, 7.49, 3.02], "O53": [2.35, 1.99, 9.32], "O54": [7.79, 3.33, 7.94], "O55": [5.53, 1.05, 7.16], "O56": [5.88, -0.08, 10.57], "O57": [8.72, 9.61, 4.87], "O58": [3.71, 6.19, 10.29], "O59": [3.35, 0.65, 0.51], "O60": [6.16, 1.99, 1.69], "O61": [5.39, 7.1, 4.83], "O62": [9.91, 8.45, 8.28], "O63": [7.83, 2.53, 10.87], "O64": [9.98, 5.62, 7.68], "O65": [8.27, 4.38, 2.69], "O66": [6.4, 5.63, 0.02], "O67": [8.12, 6.62, 5.2], "O68": [0.27, 2.66, 4.56], "O69": [1.69, 4.87, 7.91], "O70": [3.0, 2.7, 2.93], "O71": [0.55, 10.55, 0.57], "O72": [0.06, 2.7, 7.42], "O73": [5.48, 9.96, 5.2], "O74": [7.41, 9.51, 7.35], "O75": [1.59, 7.82, 8.71], "O76": [5.72, 7.46, 2.23], "O77": [2.99, 4.85, 5.04], "O78": [5.36, 1.8, 4.26], "O79": [8.74, 3.63, 5.21], "O80": [0.32, 10.54, 3.27], "O81": [2.81, 2.13, 6.41], "O82": [2.68, 5.85, 2.25], "O83": [4.92, 7.66, 7.63], "O84": [0.08, 0.13, 6.09], "O85": [0.31, 5.56, 5.18], "O86": [8.73, 0.65, 7.25], "O87": [5.87, 4.4, 5.75], "O88": [5.76, 8.32, 10.48], "O89": [10.94, 4.69, 1.92], "O90": [8.12, 1.07, 4.62], "O91": [10.43, 2.46, 10.0], "O92": [9.04, 1.66, 2.17], "O93": [0.21, 7.83, 0.25], "O94": [3.97, 3.93, 0.47], "O95": [3.68, 10.12, 9.2], "O96": [0.08, 8.41, 5.86], "O97": [0.82, 2.22, 1.38], "O98": [8.41, 8.28, 10.51], "O99": [1.36, 4.76, 10.62], "O100": [7.26, 6.47, 7.96], "O101": [0.39, 10.95, 8.88], "O102": [2.91, 8.42, 0.78], "O103": [5.14, 2.74, 9.5], "O104": [5.55, 4.65, 2.72], "O105": [2.72, 10.44, 6.56], "F106": [1.44, 4.08, 3.85]}}, "gap_in_hse06_ev": 2.09, "gap_in_r2scan_ev": 1.08, "levels": [{"charges": "0/−1", "above_valence_edge_in_hse06_ev": 0.76, "below_conduction_edge_in_hse06_ev": 1.33, "above_valence_edge_in_r2scan_ev": 0.05, "notes_on_hse06": ["Here the spin changes on the atoms beside the F, and hardly on the F itself."]}], "vertical_levels": [{"from_charge": "0", "to_charge": "−1", "above_valence_edge_in_hse06_ev": 2.81, "below_conduction_edge_in_hse06_ev": -0.72, "notes_on_hse06": ["Here it lies within the conduction band."]}], "states_in_hse06": [{"charge": "0", "unpaired_electrons": 1, "carriers": "on or beside the defect", "lowest_of_the_charges_tried_at_fermi_levels": "below 0.76 eV", "formation_energy_in_hse06_ev": 0.13, "formation_energy_in_r2scan_ev": -0.21, "bonds_of_the_added_F": "In at 2.05, In at 2.13 Å", "atoms_with_most_spin": [{"atom": "O82", "spin": 0.75, "from_the_added_atom_angstrom": 2.4, "bonds": "In at 2.13, In at 2.38 Å"}, {"atom": "O102", "spin": 0.21, "from_the_added_atom_angstrom": 4.6, "bonds": "In at 2.07, In at 2.10, In at 2.15 Å"}], "other_minima": [{"uncorrected_energy_over_this_in_hse06_ev": -0.43, "unpaired_electrons": 1, "carriers": "some trapped elsewhere in the film"}], "unpaired_electrons_tried_in_either_method": [1], "starts": {"HSE06": 2, "r²SCAN": 15}, "largest_force_ev_per_angstrom": 0.024, "relaxed_positions_of_atoms_that_moved_over_0.15_angstrom": {"In6": [2.13, 3.85, 1.33], "In32": [9.82, 3.03, 0.77], "O44": [9.57, 5.35, 10.36], "O65": [8.06, 4.4, 2.91], "O70": [3.08, 2.61, 2.85], "O82": [2.69, 6.45, 1.89], "O89": [10.55, 4.62, 1.79], "O104": [5.32, 4.8, 2.76], "F106": [1.66, 4.71, 3.13]}}, {"charge": "−1", "unpaired_electrons": 0, "lowest_of_the_charges_tried_at_fermi_levels": "above 0.76 eV", "formation_energy_in_hse06_ev": 0.89, "formation_energy_in_r2scan_ev": -0.16, "correction_included_in_hse06_ev": 0.06, "bonds_of_the_added_F": "In at 2.15, In at 2.29, In at 2.32 Å", "unpaired_electrons_tried_in_either_method": [0], "starts": {"HSE06": 2, "r²SCAN": 12}, "largest_force_ev_per_angstrom": 0.013, "relaxed_positions_of_atoms_that_moved_over_0.15_angstrom": {"In22": [9.8, 9.89, 6.74], "In32": [9.84, 3.06, 0.78], "O44": [9.56, 5.38, 10.35], "O62": [9.86, 8.61, 8.32], "O65": [8.13, 4.39, 2.89], "O68": [0.16, 2.49, 4.59], "O70": [3.13, 2.6, 2.85], "O82": [2.66, 5.99, 2.06], "O89": [10.58, 4.68, 1.75], "O101": [0.56, 10.99, 9.01], "O104": [5.43, 4.73, 2.74], "F106": [1.39, 4.28, 3.47]}}]}